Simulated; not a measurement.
{"formula": "GdCoGa2", "space_group": "Cmmm", "property": "magnetic moments under pressure", "method": {"name": "r²SCAN, from cells of slightly less and more volume with the shape and atoms relaxed, at 0 K", "program": "dft", "known_error": "In our tests of r²SCAN on three strongly magnetic metals, the net moment's fall with pressure was within 12% of the measured one in two of them, but three times too small in YFe₂, and in 29 crystals whose d ln m/d ln V was 1 or more, another meta-GGA found no magnetic order in half, and typically differed by a factor of two in the rest."}, "notes": ["The remaining notes are on the crystal's structure and ground state.", "r²SCAN puts the magnetic metals Cr, Fe and Co too low in energy beside many of their compounds, so one that has been made can seem unstable, most of all where that element is among its competing phases.", "r²SCAN can give a metal moments that are too large, or that the real one lacks, and can choose the wrong order."], "caution": "The crystal's structure or ground state is in some doubt; see the notes after the results.", "values": {"log_moment_slope_with_log_volume": 0.46, "hydrostatic_bulk_modulus_GPa": 92.5}, "structure": {"cell": {"a": 4.09, "b": 17.634, "c": 4.046}, "sites": [["Gd", "4i", 0, 0.3558, 0], ["Co", "4j", 0, 0.0731, 0.5], ["Ga", "2a", 0, 0, 0], ["Ga", "2c", 0.5, 0, 0.5], ["Ga", "4j", 0, 0.2085, 0.5]], "relaxed_in": "r²SCAN", "starting_structure": "a calculated one from the Materials Project"}, "ground_state": {"method": "r²SCAN", "program": "dft", "energy_above_hull_meV_per_atom": 49, "magnetic_order": "antiferromagnetic"}, "notes_on_the_results": {"notes": ["With 2% less and more volume (steps of 0.02 in ln V), and the shape and atoms relaxed, in the same magnetic order, the pressure changes by +1.92 and −1.78 GPa, which is a bulk modulus of 92.5 GPa. Each 1% of volume changes a by 0.32%, b by 0.21% and c by 0.48%.", "The integral of the spin density's size, which is 2.23 μB per atom, changes by −0.96% when squeezed and by +0.87% when stretched, so d ln m/d ln V is 0.46.", "The remaining notes are on the crystal's structure and ground state.", "In its magnetic order, a distortion strains the crystal by up to 0.2% and shifts atoms by up to 0.01 Å, which is averaged out in the structure that is given."]}, "run_times": {"this_property": ["r²SCAN relaxation in a fixed cell, 9 runs (16 atoms, 288 k-points, spin-polarised): from 80 s (2 steps) to 2.4 min (5 steps) on 16 vCPUs (AMD EPYC), summing to 16 min."]}}